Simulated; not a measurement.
{"material": "I-42m V₃S(110) on P6₃/mmc Ru(0001)", "family": "joints between two conductors", "design": {"substrate": "Ru", "film": "V3S", "fit": 1}, "method": "One abrupt interface between two stoichiometric slabs in vacuum, at 0 K, with the film strained to the substrate. Indices are on the axes of each space group's standard setting. Each crystal was relaxed beforehand in r²SCAN+rVV10 in VASP. The learned potential PET-MAD ranked its faces and endings, and with D3 chose the arrangement, and but for magnetic metals and some other magnets set the film's thinning and inner displacements and each slab's far face, which DFT holds as they are. r²SCAN+rVV10 in our DFT code (PAW, 480 eV, dipole correction) relaxed up to 6 Å on each side of the interface, and the same atoms of each slab alone, for up to three pairs of endings. The values are those of the pair with the highest work of separation less the cost of its two cuts, which is the potential's less what the bare slabs gain in DFT.", "check_against_measurements": {"summary": "The works were compared with published values for 30 pairs. The 6 pairs of solid elements, whose values rest on estimated surface energies, were 0.27 J/m² off (root mean square), but the 24 of a metal on a carbide, nitride or boride, mostly measured as liquid drops and then raised by 28% (the median by which the solid metals' calculated surface energies exceed their liquids' measured surface tensions), were 1.3 J/m² too high on average, and their differences hardly beat predicting none (1.15 against 1.26 J/m²). The work functions of 41 faces, nearly all of elements, were 0.31 eV off, and 0.11 eV too low on average. Works between other compounds, and the distance, are unchecked. About a fifth of the library was added after this comparison: most of its magnets, ordered alloys and semimetals, every crystal of over 24 atoms, and those with Pr, Nd or a noble gas.", "properties": {"work of separation": {"bar": "missed, with an error in a change of 1.18 J/m², against a bar of 0.45 and 1.44 for predicting no change", "least_change_taken_as_resolved": "1.45 J/m²"}, "contact potential": {"bar": "missed, with an error in a change of 0.41 eV, against a bar of 0.30 and 0.82 for predicting no change", "least_change_taken_as_resolved": "0.45 eV"}}}, "warnings": ["Nothing tests how far the two crystals would react in time, or whether this interface could be grown. Other faces, endings or oxygen contents can give very different values."], "caution": "Some of these results are doubtful; see the notes after them.", "substrate": {"formula": "Ru", "space_group": "P6_3/mmc", "lattice_lengths_A": [2.699, 2.699, 4.267], "face": "(0001)", "cells_in_the_ending": 1, "outer_planes_before_relaxing": "Ru, Ru at 2.1 Å", "bare_work_function_eV": 5.14}, "film": {"formula": "V3S", "space_group": "I-42m", "lattice_lengths_A": [9.382, 9.382, 4.521], "face": "(110)", "cells_in_the_ending": 1, "outer_planes_before_relaxing": "V₃, S₂ at 0.7 Å, V at 1.4 Å, V₄ at 2.7 Å", "on_the_relaxed_bare_face": "each element's outermost atom lies at a depth of 0.0 Å for S and 0.2 Å for V", "note": "The lattice lengths are the unstrained crystal's, and the bare levels the strained film's.", "bare_work_function_eV": 3.51}, "fit": "1 cell of V₃S(110) on 5 of Ru(0001), with [001] along [1-100], in 31.5 Å² and 62 atoms; the film is strained by +3.4% and +1.7% in the plane and −2.1% along its normal", "values": {"work_of_separation_J_per_m2": 4.1, "shortest_distance_across_A": 2.43, "contact_potential_eV": -1.64}, "standard_errors": {}, "definitions": {"work_of_separation_J_per_m2": "The energy to part the interface into two relaxed slabs, with the film still strained.", "shortest_distance_across_A": "The shortest distance between an atom of the substrate and one of the film.", "contact_potential_eV": "The film's work function less the substrate's, on the bare faces that join."}, "search": ["the learned potential PET-MAD, with D3's dispersion, relaxed 32 placings, and has a work of separation of 4.53 J/m² for this one", "Ru ends, before relaxing and in one cell of its face, in Ru, Ru at 2.1 Å", "V₃S ends, before relaxing and in one cell of its face, in V₃, S₂ at 0.7 Å, V at 1.4 Å, V₄ at 2.7 Å"], "other_endings": [], "bonding": "shortest distance across 2.43 Å (V–Ru, the film's atom first); contacts within 1.17 times their covalent radii and 0.7 Å of both atoms' shortest: V–Ru 34.9 per nm² at 2.43–3.27 Å, S–Ru 3.2 per nm² at 2.50 Å", "structure": {"cell_A": [[0.0, 4.675, 0.0], [-6.748, -2.338, 0.0], [0.0, 0.0, 38.4]], "symbols": "Ru Ru Ru Ru Ru Ru Ru Ru Ru Ru Ru Ru Ru Ru Ru Ru Ru Ru Ru Ru Ru Ru Ru Ru Ru Ru Ru Ru Ru Ru V V V S S V V V V V V S S V V V V V V S S V V V V V V S S V V V", "substrate_atoms": 30, "positions_from_the_learned_potential_A": [[-5.4, 1.56, 7.34], [-4.05, 0.78, 9.39], [-5.4, 1.56, 11.54], [-4.06, 0.79, 13.66], [-5.42, 1.52, 15.82], [-4.03, 0.8, 17.97], [-2.7, 1.56, 7.34], [-1.35, 0.78, 9.39], [-2.7, 1.56, 11.54], [-1.34, 0.78, 13.67], [-2.72, 1.57, 15.77], [-1.35, 0.75, 17.83], [-4.05, -0.78, 7.34], [-2.7, 3.12, 9.39], [-4.05, -0.78, 11.54], [-2.7, 3.12, 13.66], [-4.04, -0.75, 15.76], [-2.68, 3.12, 17.84], [-6.75, -0.78, 7.34], [-5.4, -1.56, 9.39], [-0.0, 1.56, 11.54], [-5.41, -1.57, 13.68], [-6.75, -0.76, 15.82], [-5.39, -1.58, 17.83], [-1.35, 3.89, 7.34], [-6.75, 0.78, 9.39], [-1.35, 3.89, 11.54], [-6.74, 0.78, 13.66], [-1.32, 3.87, 15.79], [-0.05, 3.08, 18.15], [-6.22, 0.67, 30.82], [-1.96, 4.0, 30.8], [-3.75, 1.77, 30.59], [-1.42, 1.64, 31.06], [-4.29, -0.6, 30.63], [-6.31, -1.83, 29.94], [-0.98, 2.9, 28.82], [-5.18, 0.6, 28.63], [-2.32, 0.61, 28.88], [-3.76, 2.98, 28.51], [-6.55, -1.83, 27.54], [-4.73, -0.64, 26.64], [-1.85, 1.78, 26.97], [-4.15, 1.72, 26.34], [-2.22, -0.56, 26.51], [-6.69, 0.56, 26.11], [-6.23, -1.77, 24.86], [-2.02, 1.68, 24.62], [-3.93, -0.55, 24.45], [-1.44, 4.02, 24.33], [-4.3, 1.79, 23.97], [-6.35, 0.53, 23.42], [-0.91, 0.64, 22.39], [-5.26, -1.72, 22.19], [-2.42, 2.92, 22.51], [-3.75, 0.6, 22.09], [-6.57, 0.53, 21.03], [-4.66, 1.63, 20.17], [-1.87, -0.54, 20.6], [-4.12, -0.73, 19.98], [-2.27, 1.8, 20.01], [-6.65, -1.74, 19.88]], "relaxed_positions_A": [[-5.4, 1.56, 7.34], [-4.05, 0.78, 9.39], [-5.4, 1.56, 11.54], [-4.05, 0.78, 13.68], [-5.41, 1.52, 15.82], [-4.04, 0.79, 17.98], [-2.7, 1.56, 7.34], [-1.35, 0.78, 9.39], [-2.7, 1.56, 11.54], [-1.35, 0.77, 13.69], [-2.72, 1.57, 15.78], [-1.35, 0.76, 17.85], [-4.05, -0.78, 7.34], [-2.7, 3.12, 9.39], [-4.05, -0.78, 11.54], [-2.7, 3.12, 13.67], [-4.03, -0.76, 15.77], [-2.69, 3.12, 17.86], [-6.75, -0.78, 7.34], [-5.4, -1.56, 9.39], [-0.0, 1.56, 11.54], [-5.4, -1.57, 13.69], [-6.74, -0.77, 15.81], [-5.41, -1.57, 17.85], [-1.35, 3.89, 7.34], [-6.75, 0.78, 9.39], [-1.35, 3.89, 11.54], [-6.74, 0.78, 13.68], [-1.33, 3.87, 15.8], [-0.06, 3.12, 18.02], [-6.24, 0.65, 30.95], [-1.98, 3.97, 30.92], [-3.77, 1.75, 30.71], [-1.44, 1.61, 31.18], [-4.31, -0.62, 30.75], [-6.33, -1.86, 30.06], [-1.0, 2.87, 28.95], [-5.2, 0.57, 28.75], [-2.34, 0.59, 29.01], [-3.78, 2.96, 28.64], [-6.57, -1.86, 27.67], [-4.75, -0.66, 26.76], [-1.87, 1.76, 27.09], [-4.17, 1.7, 26.46], [-2.24, -0.58, 26.64], [-6.71, 0.54, 26.24], [-6.25, -1.8, 24.98], [-2.07, 1.7, 24.73], [-3.97, -0.59, 24.59], [-1.49, 4.03, 24.43], [-4.33, 1.75, 24.09], [-6.39, 0.52, 23.51], [-0.93, 0.65, 22.48], [-5.27, -1.71, 22.32], [-2.47, 2.92, 22.55], [-3.76, 0.58, 22.2], [-6.59, 0.51, 21.1], [-4.66, 1.6, 20.26], [-1.85, -0.56, 20.68], [-4.1, -0.74, 20.01], [-2.24, 1.77, 20.05], [-6.64, -1.75, 19.94]], "largest_force_eV_per_A": 0.054}, "notes_on_the_results": {"warnings": ["In the joined cell, through much of the slab of V₃S, some distances between neighbours have changed by about 0.3 Å beyond any strain, so it may no longer have the structure that is named."]}, "run_times": ["structure search with the learned potential PET-MAD and D3 (62 atoms): 102 s on 16 vCPUs (AMD EPYC).", "r²SCAN+rVV10 relaxation of a slab in our DFT code, 3 runs (30 to 62 atoms): 70 to 239 s each on 16 vCPUs (Intel Xeon).", "r²SCAN+rVV10 single point of a slab in our DFT code, 3 runs (30 to 62 atoms): 31 to 293 s each on 16 vCPUs (AMD EPYC, Intel Xeon)."]}